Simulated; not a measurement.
{"formula": "Sn2B2O5", "space_group": "P1", "property": "spontaneous polarisation and its reversal", "method": {"name": "r²SCAN, by the Berry phase along a path from a relaxed non-polar structure, at 0 K", "program": "The DFT code, with our own scripts for that structure, the path, the branch and the barrier", "known_error": "No measurement tests this route's polarisation, but those of 22 ferroelectric phases were typically 28% from the measured ones in our tests."}, "notes": ["The polarisation by this route is the change from the reference, a non-polar structure halfway to the reversed crystal, on the one branch that the Berry phase follows over 7 points of a path from there to the crystal, which are interpolated and not relaxed. It is the charge that this route carries, and one that moves other atoms, or turns whole molecules, can give another size or the opposite sign.", "The components add as vectors along the cell's oblique axes, and so aren't projections.", "The reference was relaxed with its symmetry held, and is given with its own axes, origin and order of sites.", "The ideal field comes from the path's steepest slope of the energy against the polarisation, with the whole crystal turning over at once. Real crystals switch at far lower fields, by moving the walls between domains, if they don't break down first.", "References were sought only in the crystal's primitive cell. An antipolar order that needs a larger cell wasn't tried, and could lie far lower, even below the crystal.", "Where a cation has a lone pair, as Pb, Bi and Sn can, r²SCAN can greatly overstate the polar distortion, as it did in PbTiO₃ and Sn₂P₂S₆.", "The values leave out spin–orbit coupling.", "The remaining notes are on the crystal's structure and ground state.", "The gap in r²SCAN is typically 20 to 30% too narrow, by our tests."], "caution": "Some of these results are doubtful; see the notes after them.", "structure": {"cell": {"a": 6.851, "b": 7.158, "c": 7.808, "alpha": 76.76, "beta": 77.17, "gamma": 72.99}, "sites": [["Sn", "1a", 0, 0, 0], ["Sn", "1a", 0.003, 0.0504, 0.5154], ["Sn", "1a", 0.1807, 0.5266, 0.3263], ["Sn", "1a", 0.5665, 0.9472, 0.8605], ["Sn", "1a", 0.6698, 0.468, 0.648], ["Sn", "1a", 0.7456, 0.4684, 0.179], ["B", "1a", 0.0379, 0.6313, 0.7962], ["B", "1a", 0.1864, 0.2974, 0.6969], ["B", "1a", 0.1968, 0.3375, 1.0013], ["B", "1a", 0.4974, 0.8446, 0.3984], ["B", "1a", 0.5226, 0.1455, 0.1619], ["B", "1a", 0.533, 0.1466, 0.4837], ["O", "1a", 0.0143, 0.259, 0.0804], ["O", "1a", 0.0453, 0.1679, 0.7296], ["O", "1a", 0.0676, 0.5101, 0.6732], ["O", "1a", 0.1181, 0.5547, 0.9507], ["O", "1a", 0.3061, 0.2517, 0.8409], ["O", "1a", 0.3227, 0.2792, 0.521], ["O", "1a", 0.3335, 0.3052, 0.1322], ["O", "1a", 0.4745, 0.9525, 0.2322], ["O", "1a", 0.5006, 0.6479, 0.4407], ["O", "1a", 0.5268, 0.9387, 0.5238], ["O", "1a", 0.6173, 0.2021, 0.2935], ["O", "1a", 0.6654, 0.1646, 0.6024], ["O", "1a", 0.6719, 0.1241, 0.9962], ["O", "1a", 0.903, 0.4072, 0.4052], ["O", "1a", 0.9259, 0.8256, 0.7657]], "relaxed_in": "r²SCAN", "starting_structure": "a guess, made by putting other elements into another crystal's structure, and relaxing or resizing it with learned potentials"}, "values": {"spontaneous_polarisation_μC_per_cm2": null, "switching_barrier_upper_bound_meV_per_atom": 263, "polar_well_depth_upper_bound_meV_per_atom": 43.9, "ideal_switching_field_upper_bound_MV_per_cm": 157, "polarisation_by_this_route_μC_per_cm2": 68.0, "its_components_along_the_axes_μC_per_cm2": {"a": 39.8, "b": -0.3, "c": 47.1}, "quanta_between_branches_μC_per_cm2": {"a": 31.2, "b": 32.6, "c": 35.6}, "shifts_along_the_polarisation_Å": {"Sn1": 1.0, "Sn2": 0.8, "Sn3": 0.97, "Sn4": 0.38, "Sn5": 0.13, "Sn6": 0.28, "B1": 0.39, "B2": 0.6, "B3": 0.63, "B4": -0.06, "B5": 0.45, "B6": 0.5, "O1": -0.37, "O2": 0.12, "O3": 0.08, "O4": 0.98, "O5": -0.26, "O6": 0.05, "O7": -0.11, "O8": -0.36, "O9": -0.2, "O10": 0.51, "O11": -0.5, "O12": -0.24, "O13": 0.49, "O14": -0.23, "O15": 0.06}, "reference_band_gap_eV": 2.93, "reference_energy_above_the_crystal_meV_per_atom": 43.9, "reference_structure": {"space_group": "P-1", "cell": {"a": 7.136, "b": 7.764, "c": 9.027, "alpha": 109.54, "beta": 90.65, "gamma": 107.97}, "sites": [["Sn", "2i", 0.1855, 0.4569, 0.3176], ["Sn", "2i", 0.2176, 0.5402, 0.9269], ["Sn", "2i", 0.2246, 0.9815, 0.338], ["B", "2i", 0.116, 0.09, 0.9111], ["B", "2i", 0.2021, 0.8054, 0.5953], ["B", "2i", 0.4387, 0.0907, 0.8209], ["O", "1a", 0, 0, 0], ["O", "2i", 0.0475, 0.1525, 0.8058], ["O", "2i", 0.0739, 0.4563, 0.1079], ["O", "2i", 0.1087, 0.6982, 0.6788], ["O", "2i", 0.1556, 0.7486, 0.4321], ["O", "2i", 0.3199, 0.1251, 0.9369], ["O", "2i", 0.3595, 0.8292, 0.1486], ["O", "2i", 0.3629, 0.9741, 0.6647]]}}, "ground_state": {"method": "r²SCAN", "program": "dft", "energy_above_hull_meV_per_atom": 31, "magnetic_order": "none"}, "notes_on_the_results": {"notes": ["The polarisation is given as this route's and not as the crystal's, since the route breaks covalent bonds of B and O, and so doesn't show that a field could reverse the crystal.", "The shifts of the crystal's sites run from the reference to the crystal, and are measured from the mean of the O atoms. The largest shift in any direction is 1.31 Å, of O.", "The path has a hump, 36% of the way from the crystal to the reference. It may be far smaller or absent on a better path, and another route could be easier. Without the hump, the barrier would be the reference's own height.", "The path has a gap at every point that was calculated.", "The search went on to far references, which take a large shear, or a shift of over 1.2 Å for some atom or 0.56 Å as a root mean square. Their paths' values are printed only for comparison, since a real crystal may well not switch by so long a route.", "A far one, in space group P-1, lies 94.8 meV per atom above the crystal. Its unrelaxed path's barrier is 410 meV per atom, and it carries 36.3 μC/cm²."]}, "run_times": {"this_property": ["r²SCAN relaxation, 6 runs (27 atoms): from 9 s (24 k-points, 2 steps) to 51 s (36 k-points, 25 steps) on 16 vCPUs (AMD EPYC), summing to 2.5 min.", "r²SCAN single point, 3 runs (27 atoms): from 15 s to 20 s (both of those: 100 k-points) on 16 vCPUs (AMD EPYC), summing to 52 s.", "r²SCAN single point with band energies, 4 runs (27 atoms): from 11 s (36 k-points, bands at 30 k-points) to 18 s (36 k-points, bands at 113 k-points) on 16 vCPUs (AMD EPYC), summing to 59 s.", "r²SCAN single point with Berry-phase polarisation, 18 runs (27 atoms): from 18 s (4×4×4 k-mesh) to 39 s (5×5×5 k-mesh) on 16 vCPUs, summing to 7.9 min.", "Together these used 3.3 vCPU-hours."]}}